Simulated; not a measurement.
{"formula": "CdSbP", "space_group": "C2", "property": "Pockels effect", "method": {"name": "r²SCAN perturbation theory for χ⁽²⁾, the Raman tensors and the Born charges, and r²SCAN+rVV10 finite displacements for the vibrations at Γ, in a clamped cell at 0 K and at low optical frequency", "program": "The DFT code, with our own scripts for combining those by Veithen, Gonze and Ghosez's formula", "known_error": "In our tests on three crystals whose gaps in r²SCAN are under 1.5 eV, CdSe's r was 0.9 times the measured one, GaAs's 1.4 times, and CuCl's had the wrong sign."}, "notes": ["r is in Voigt's notation, with x along a, y along b and z normal to both. Symmetry gives the entries that aren't listed, and all change sign in the inverted crystal.", "Each largest value is over all polarisations of the light and directions of the field. The field's sense, which isn't given, is the one that makes r positive, and its parts' signs follow that.", "A field E changes the refractive index n by −n³rE/2.", "The electrons' and the ions' parts are given for the six largest entries only.", "The values leave out spin–orbit coupling."], "caution": "The crystal's structure or ground state is in some doubt; see the notes after the results.", "structure": {"cell": {"a": 4.75, "b": 11.494, "c": 6.212, "beta": 111.72}, "sites": [["Cd", "2a", 0, 0, 0], ["Cd", "2b", 0, 0.3053, 0.5], ["Sb", "4c", 0.0273, 0.6653, 0.7815], ["P", "4c", 0.1934, 0.358, 0.1681]], "relaxed_in": "r²SCAN+rVV10", "starting_structure": "a calculated one from the Alexandria database"}, "values": {"largest_r_pm_per_V": 3.9, "largest_n3r_pm_per_V": 328, "largest_n3r_over_the_permittivity_along_the_field_pm_per_V": 17.2, "of_the_largest_r": {"light_polarised": "along c", "field": "along b", "electrons_part_pm_per_V": 0.34, "ions_part_pm_per_V": 3.56, "clamped_permittivity_along_the_field": 19.1, "vibrations_that_give_most": [{"frequency_cm-1": 54, "part_pm_per_V": 3.57, "kinetic_energy": "66% on Cd and 28% on Sb"}, {"frequency_cm-1": 141, "part_pm_per_V": 2.22, "kinetic_energy": "78% on Sb and 22% on Cd"}, {"frequency_cm-1": 170, "part_pm_per_V": -1.88, "kinetic_energy": "95% on Sb"}]}, "r_pm_per_V": {"r32": -3.12, "r52": 1.89, "r22": -1.29, "r61": 1.2, "r41": 0.74, "r63": 0.7, "r12": 0.63, "r43": -0.11}, "electrons_parts_pm_per_V": {"r32": -0.14, "r52": 0.49, "r22": -0.65, "r61": 1.07, "r41": 0.65, "r63": 0.53}, "ions_parts_pm_per_V": {"r32": -2.97, "r52": 1.39, "r22": -0.64, "r61": 0.13, "r41": 0.1, "r63": 0.17}, "refractive_indices_for_light_polarised": {"along b": 3.592, "at θ = 55° from z and φ = 0° from x": 3.838, "at θ = 35° from z and φ = 180° from x": 4.404}}, "ground_state": {"method": "r²SCAN+rVV10", "program": "dft", "energy_above_hull_meV_per_atom": 64, "magnetic_order": "none"}, "notes_on_the_results": {"notes": ["The electrons' response keeps r²SCAN's own gap, which is about 0.5 eV on its k-mesh, though a mesh can miss the band edges. The cell is clamped, as above its acoustic resonances, so the part that a piezoelectric strain adds is left out.", "The product n³r is largest for about the same light and field as r.", "The ratio of n³r to the clamped permittivity along the field is largest for about the same light and field as r.", "The remaining notes are on the crystal's structure and ground state.", "In r²SCAN+rVV10, a gap as narrow as this crystal's is often half the real one, or less."]}, "run_times": {"this_property": ["r²SCAN DFPT Raman tensors and χ⁽²⁾ with their ground state (6 atoms, 100 k-points, 1,690-point k-mesh for the density and further k-points of its own for the field's response): 11 min on 16 vCPUs (AMD EPYC).", "r²SCAN+rVV10 finite-difference Γ-point phonons with their ground state (6 atoms, 160 k-points): 57 s on 16 vCPUs (AMD EPYC).", "r²SCAN DFPT permittivity and Born charges with their ground state (6 atoms, 160 k-points, 1,089-point k-mesh for the density and further k-points of its own for the field's response): 2.4 min on 16 vCPUs (Intel Xeon).", "Together these used 3.8 vCPU-hours."]}}